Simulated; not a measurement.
{"formula": "AgVO(AsO4)", "space_group": "C2/c", "property": "dielectric response", "method": {"name": "r²SCAN+U (U = 1 eV on V) finite displacements for the vibrations and the Born charges, by forces and Berry phases, and HSE06 perturbation theory for the electronic permittivity, at 0 K, in its magnetic order", "program": "dft", "known_error": "In our tests of this method on magnetic insulators in which HSE06 gave a value, most of them with a U, the electronic permittivity was typically 5% from the measured one (12 crystals, whose mean errors reached 10%), and the static one typically 7% (15, many measured at room temperature, whose mean errors reached 21%)."}, "notes": ["Perturbation theory here doesn't take r²SCAN with spin, so the electronic permittivity is HSE06's, on the same structure.", "The indices and the reflectance, at normal incidence, hold well below the gap and above the vibrations, and the polarisability is by Clausius and Mossotti's relation. A single permittivity is a mean over directions, and the single index and the reflectance follow from the mean electronic permittivity. The principal indices are listed lowest first, and the birefringence is their spread.", "Tensors have x along a and y in the plane of a and b, and a Born tensor is that of the atom at its site's listed position, with a row for each direction of the field. An element's sites are numbered in the structure's order.", "The listed frequencies are harmonic, at Γ and transverse, with each degenerate set given once, and a negative one is imaginary. Stability away from Γ wasn't calculated.", "The remaining notes are on the crystal's structure and ground state.", "r²SCAN+U can choose the wrong magnetic order, or give one to a crystal that really has none.", "A U can give moments to a compound with one d electron that really has none, as it does the metal SrVO₃, and VO₂, whose ions really pair."], "caution": "Some of these results are doubtful; see the notes after them.", "values": {"static_permittivity": null, "electronic_permittivity": 4.97, "ionic_permittivity": null, "refractive_index": 2.23, "principal_refractive_indices": [2.041, 2.103, 2.517], "birefringence": 0.476, "reflectance_below_the_gap": 0.145, "electronic_polarisability_Å3_per_formula_unit": 13.0, "static_permittivity_tensor": null, "electronic_permittivity_tensor": [[4.48, 0, -0.77], [0, 4.42, 0], [-0.77, 0, 6.01]], "born_charges_e": [{"site": "Ag", "mean": 1.39, "tensor": [[1.49, 0, 0.04], [0, 1.28, 0], [0.08, 0, 1.41]]}, {"site": "V", "mean": 7.09, "tensor": [[5.7, -0.22, -3.06], [0.67, 4.62, -0.37], [-2.09, 1.96, 10.94]]}, {"site": "As", "mean": 4.16, "tensor": [[3.93, 0, 0.86], [0, 4.71, 0], [-0.32, 0, 3.84]]}, {"site": "O1", "mean": -3.95, "tensor": [[-2.41, 0, 3.19], [0, -1.01, 0], [3.12, 0, -8.44]]}, {"site": "O2", "mean": -2.11, "tensor": [[-1.61, 0.21, 0.36], [0.13, -2.76, -0.88], [0.39, -0.67, -1.98]]}, {"site": "O3", "mean": -2.23, "tensor": [[-2.75, -0.92, -0.87], [-0.89, -2.05, -0.42], [-0.78, -0.52, -1.9]]}], "infrared_active_frequencies_cm-1": [-344, 71, 122, 128, 160, 167, 202, 230, 260, 268, 284, 295, 319, 334, 361, 392, 405, 450, 481, 541, 745, 752, 784, 845], "permittivity_that_each_adds": null, "other_optical_frequencies_cm-1": [51, 72, 97, 112, 163, 165, 215, 238, 281, 299, 314, 369, 394, 409, 454, 460, 685, 778, 778, 857, 884], "highest_polar_longitudinal_frequency_cm-1": 916}, "structure": {"cell": {"a": 6.691, "b": 8.902, "c": 7.015, "beta": 113.73}, "sites": [["Ag", "4e", 0, 0.3289, 0.25], ["V", "4a", 0, 0, 0], ["As", "4e", 0, 0.6864, 0.25], ["O", "4e", 0, 0.0547, 0.25], ["O", "8f", 0.1081, 0.2047, 0.6161], ["O", "8f", 0.1913, 0.4282, 0.9176]], "relaxed_in": "r²SCAN+U (U = 1 eV on V)", "starting_structure": "a calculated one from the Alexandria database"}, "ground_state": {"method": "r²SCAN+U", "program": "dft", "energy_above_hull_meV_per_atom": 14, "magnetic_order": "antiferromagnetic", "kind_of_order_is_decided_in_this_method": false}, "notes_on_the_results": {"notes": ["The static permittivity is too unsure to count as a result. A vibration at Γ is imaginary, at 344i cm⁻¹, so in r²SCAN+U the crystal would distort, unless zero-point motion or heat holds it. The ions' response holds only at a minimum. Moving the atoms along the vibration at 344i cm⁻¹ would lower the space group to Cc. From the electrons and the real vibrations alone, the static permittivity would be 15.3 along b, and from 12.2 to 18.6 in the plane of a and c, with a mean of 15.3. That leaves out a polar vibration that came out imaginary or at zero, so a real crystal's value may be far higher for a field along that vibration's dipole.", "The lowest optical vibration's kinetic energy is 59% V and 39% O, and the highest one's 91% O.", "By site, the lowest vibration's kinetic energy is 59% V and 32% O1.", "Where the gap without exact exchange is narrow or closed, as it is here, HSE06's electronic permittivity can be far off.", "The structure's symmetry forbids piezoelectricity.", "For comparison, the crystal was relaxed again and calculated wholly in PBEsol, with a U of 2.4 eV on V. Its volume there is 0.8% smaller. Its gap on the k-mesh is then 0.56 eV. That gives a mean electronic permittivity of 7.48 and no firm static one, with the lowest vibration at 293i cm⁻¹. That relaxation, and any run in PBEsol with phonons or Berry phases, count in this record's times, but not in its values.", "The remaining notes are on the crystal's structure and ground state.", "The crystal lies 14 meV per atom above another structure of this formula, one built by analogy with a form of NaVAsO₅, in space group P2_1/c.", "The magnetic order is undecided, since the lowest states are too close to rank with confidence."]}, "run_times": {"this_property": ["r²SCAN+U finite-difference Γ-point phonons with their ground state (32 atoms, 120 k-points, spin-polarised): 22 min on 16 vCPUs (AMD EPYC).", "r²SCAN+U single point with Berry-phase polarisation, 25 runs (32 atoms, 180 k-points, spin-polarised): 43 s to 5.6 min each on 16 vCPUs, summing to 68 min.", "HSE06 single point (32 atoms, 24 k-points, spin-polarised): 11 min on 16 vCPUs (Intel Xeon).", "HSE06 DFPT permittivity and Born charges with their ground state (32 atoms, 24 k-points, further k-points of its own for the field's response, spin-polarised): 30 min on 32 vCPUs (Intel Xeon).", "PBEsol+U single point, 2 runs (32 atoms, 24 k-points, spin-polarised): 18 to 24 s each on 4 vCPUs.", "PBEsol+U single point, 2 runs (32 atoms, spin-polarised): 20 s (120 k-points) and 26 s (128 k-points) on 16 vCPUs (AMD EPYC).", "PBEsol+U search for the lowest filling of the orbitals (32 atoms, 8 k-points, spin-polarised, light settings): 2.2 min on 4 vCPUs (Intel Xeon).", "PBEsol+U relaxation (32 atoms, 48 k-points, spin-polarised, 6 steps): 25 s on 16 vCPUs (AMD EPYC).", "PBEsol+U single point with band energies, 3 runs (32 atoms, 120 k-points, spin-polarised): from 23 s (bands at 11 k-points) to 47 s (bands at 136 k-points) on 16 vCPUs (AMD EPYC), summing to 98 s.", "PBEsol+U DFPT Γ-point phonons, permittivity and Born charges with their ground state (32 atoms, 120 k-points, further k-points of its own for the field's response, spin-polarised): 12 min on 16 vCPUs (Intel Xeon).", "Together these used 47 vCPU-hours."]}}